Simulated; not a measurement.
{"formula": "La3MnInS7", "space_group": "P6_3", "property": "electric field gradients and quadrupole couplings", "method": {"name": "r²SCAN", "program": "dft", "known_error": "In our tests on 74 crystals, none a known magnet or with a U, 83 quadrupole couplings lay typically 10% from the measured ones, but small ones can be far off, and in four salts with nearly degenerate d orbitals Fe's Mössbauer splittings were mostly 1.6 to 3 times too large."}, "notes": ["The gradients are for atoms at rest. Vzz is the tensor's principal value of largest size. A coupling is the size of eQVzz/h, for the isotope's tabulated quadrupole moment Q (Stone, IAEA, INDC(NDS)-0833, 2021). A site's number counts its element's sites in the structure's order.", "Spin–orbit coupling is left out, which can move the gradients at and beside In. In our tests it moved some heavy elements' by next to nothing, and Bi's in Bi₂Se₃ by over half.", "The gradients are those of the magnetic state, whose order, uneven filling of the orbitals or slight distortion can give a site a gradient or an asymmetry that the structure's symmetry forbids. Where it makes a site's atoms differ, the largest is given. An NQR line leaves out the hyperfine field of that order, which would split it.", "The remaining notes are on the crystal's structure and ground state.", "r²SCAN can choose the wrong magnetic order, or give one to a crystal that really has none."], "caution": "Some of these results are doubtful; see the notes after them.", "values": {"sites": {"La": {"Vzz_1e21_V_per_m2": 9.67, "asymmetry": 0.99, "isotope": "139La", "quadrupole_coupling_size_MHz": 48.1, "highest_NQR_line_MHz": 9.23}, "Mn": {"Vzz_1e21_V_per_m2": -0.41, "asymmetry": 0.0, "isotope": "55Mn", "quadrupole_coupling_size_MHz": 3.26, "highest_NQR_line_MHz": 0.979}, "In": {"Vzz_1e21_V_per_m2": -2.95, "asymmetry": 0.0, "Vzz_axis": "along c (towards a neighbouring S)", "isotope": "115In", "quadrupole_coupling_size_MHz": 55.1, "highest_NQR_line_MHz": 9.18}, "S1": {"Vzz_1e21_V_per_m2": 8.37, "asymmetry": 0.0, "isotope": "33S", "quadrupole_coupling_size_MHz": 14.1, "highest_NQR_line_MHz": 7.03}, "S2": {"Vzz_1e21_V_per_m2": 7.33, "asymmetry": 0.11, "isotope": "33S", "quadrupole_coupling_size_MHz": 12.3, "highest_NQR_line_MHz": 6.17}, "S3": {"Vzz_1e21_V_per_m2": -2.64, "asymmetry": 0.64, "isotope": "33S", "quadrupole_coupling_size_MHz": 4.43, "highest_NQR_line_MHz": 2.36}}}, "structure": {"cell": {"a": 10.237, "c": 6.33}, "sites": [["La", "6c", 0.1473, 0.375, 0], ["Mn", "2a", 0, 0, 0.3006], ["In", "2b", "1/3", "2/3", 0.4268], ["S", "2b", "1/3", "2/3", 0.8064], ["S", "6c", 0.0846, 0.5711, 0.2591], ["S", "6c", 0.095, 0.2321, 0.5672]], "relaxed_in": "r²SCAN", "starting_structure": "a guess, made by putting other elements into another crystal's structure, and relaxing or resizing it with learned potentials"}, "ground_state": {"method": "r²SCAN", "program": "dft", "energy_above_hull_meV_per_atom": 0, "magnetic_order": "antiferromagnetic"}, "notes_on_the_results": {"notes": ["By Löwdin's projections, In's p orbital along the axis of Vzz holds 0.55 electrons, and the two across it 0.53 each on average. These counts move charge from anions to cations, so they compare only between sites with like neighbours, and to about 0.03 electron. In our tests an imbalance of under 0.2 electron followed the gradient poorly.", "Where the asymmetry is near 1, Vzz's sign and axis say little.", "The remaining notes are on the crystal's structure and ground state.", "Without a U, the gap in r²SCAN of a compound with moments on an open d shell can be several times too narrow."]}, "run_times": {"this_property": ["r²SCAN single point with electric field gradients (24 atoms, 96 k-points, spin-polarised): 57 s on 16 vCPUs (AMD EPYC).", "r²SCAN single point (24 atoms, 96 k-points, spin-polarised): 88 s on 16 vCPUs (AMD EPYC).", "Together these used 39 vCPU-minutes."]}}